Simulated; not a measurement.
{"formula": "Ba4SiP4", "space_group": "P-43n", "property": "effective masses", "method": {"name": "r²SCAN+rVV10 without spin–orbit coupling or phonons, as the bare bands' conductivity masses, averaged over each edge's carriers at 300 K", "program": "The DFT code and BoltzTraP2 26.3.1", "known_error": "In our tests against HSE06 with spin–orbit coupling, r²SCAN's mean masses were 8% off for the electrons of 12 semiconductors and 13% off for the holes of nine, which were mostly too light."}, "notes": ["The distance to the next band is the least at one k-point, among the states within 0.1 eV of the edge.", "Spin–orbit coupling splits a degenerate valence top, and in our tests on nine cubic crystals made the holes' density-of-states mass 1.8 times lighter.", "The remaining notes are on the crystal's structure and ground state.", "The gap in r²SCAN+rVV10 is typically 20 to 30% too narrow, by our tests."], "structure": {"cell": {"a": 13.02}, "sites": [["Ba", "8e", 0.1462, 0.1462, 0.1462], ["Ba", "24i", 0.093, 0.3538, 0.8668], ["Si", "2a", 0, 0, 0], ["Si", "6c", 0.25, 0.5, 0], ["P", "8e", 0.3984, 0.3984, 0.3984], ["P", "24i", 0.101, 0.3462, 0.6086]], "relaxed_in": "r²SCAN+rVV10", "starting_structure": "a calculated one from the Materials Project"}, "values": {"electron_mass_mₑ": 2.1, "electron_density_of_states_mass_mₑ": 3.3, "effective_density_of_conduction_states_at_300_K_per_cm3": 1.5e+20, "conduction_bottom_at": "Γ", "distance_to_the_next_conduction_band_eV": 0.0, "hole_mass_mₑ": 1.8, "hole_density_of_states_mass_mₑ": 5.7, "effective_density_of_valence_states_at_300_K_per_cm3": 3.4e+20, "valence_top_at": "Γ", "distance_to_the_next_valence_band_eV": 0.0}, "ground_state": {"method": "r²SCAN+rVV10", "program": "dft", "energy_above_hull_meV_per_atom": 0, "magnetic_order": "none"}, "notes_on_the_results": {"notes": ["Three bands meet at the valence top."]}, "run_times": {"this_property": ["r²SCAN+rVV10 single point with band energies, 7 runs (72 atoms, 4 k-points): from 17 s (bands at 1 k-point) to 22 min (bands at 320 k-points) on 16 vCPUs (AMD EPYC), summing to 53 min.", "BoltzTraP2, band interpolation and Boltzmann transport (72 atoms, 34 bands, 147 irreducible k-points): 4 s on 4 vCPUs (Intel Xeon).", "Together these used 14 vCPU-hours."]}}